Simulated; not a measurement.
{"formula": "Pd7SnSb2Te2", "space_group": "I4/mmm", "property": "orbital make-up of the electronic states", "method": {"name": "r²SCAN, with Löwdin's projections of the states", "program": "our DFT code", "known_error": "In our tests on 61 crystals, our DFT code and VASP agreed within 0.05 eV on a centre and 1 point on a share nine times in ten, but another choice of orbitals often changes a share by 10 to 60% of itself, and typically moves a centre by 0.1 eV, or by 0.3 for an early metal's d and 0.7 for a metal's p."}, "notes": ["Our DFT code projects the states on free atoms' orbitals, made orthogonal by Löwdin's method, and our own script averages over energy, so counts and shares are approximate.", "A shell's centre is the mean energy of the middle 80% of its filled states, over all its element's atoms, and its marks are the means around their 10% and 90% points. Its count includes its share of the bonds, so a formally empty shell has one too.", "Energies are from the Fermi level, and states are counted down to −12 eV, or −17 for Sn 5s, Sn 5p, Sb 5s, Sb 5p, Te 5s and Te 5p. A shell may have gaps between its marks, so its centre is a mean and needn't be a level. Weight in a distant band can pull a mark far out, and the centre too.", "Densities of states are of both spins, and are converged to about 5%, except beside narrow peaks and in dips. Those at the Fermi level are averaged over about 0.1 eV, so beside a steep edge they take in its tail.", "The rest of the states lies in shells that aren't named, such as most elements' outer s, or in no orbital, as between the atoms. Most metals' empty p shells aren't projected on, so their neighbours' counts and shares take in part of that weight.", "These states are calculated without spin–orbit coupling, which would split Sb 5p, Sn 5p and Te 5p."], "values": {"filled_shells": {"Pd 4d": {"electrons_per_atom": 9.3, "centre_eV": -3.37, "lower_mark_eV": -5.2, "upper_mark_eV": -1.8}, "Sn 5s": {"electrons_per_atom": 1.4, "centre_eV": -7.95, "lower_mark_eV": -9.6, "upper_mark_eV": -1.3}, "Sn 5p": {"electrons_per_atom": 2.5, "centre_eV": -4.33, "lower_mark_eV": -6.1, "upper_mark_eV": -1.0}, "Sb 5s": {"electrons_per_atom": 1.7, "centre_eV": -9.75, "lower_mark_eV": -10.7, "upper_mark_eV": -3.7}, "Sb 5p": {"electrons_per_atom": 3.2, "centre_eV": -3.4, "lower_mark_eV": -5.7, "upper_mark_eV": -0.8}, "Te 5s": {"electrons_per_atom": 1.8, "centre_eV": -11.62, "lower_mark_eV": -12.5, "upper_mark_eV": -6.4}, "Te 5p": {"electrons_per_atom": 4.1, "centre_eV": -3.39, "lower_mark_eV": -5.6, "upper_mark_eV": -0.7}}, "states_at_the_fermi_level_per_eV_per_atom": 0.36, "mean_states_per_eV_per_atom_in_ranges_from_the_fermi_level": {"−1.5 to 0 eV": 0.5, "−0.3 to 0 eV": 0.33, "0 to 0.3 eV": 0.41, "0 to 1.5 eV": 0.47}, "shares_at_the_fermi_level_percent": {"Pd 4d": 37, "Te 5p": 27, "Sb 5p": 18, "Sn 5p": 7, "Sb 5s": 2, "Te 5s": 1, "Sn 5s": 1, "the rest": 7}, "states_at_the_fermi_level_per_eV_per_atom_of_its_element": {"Pd 4d": 0.22, "Sn 5s": 0.032, "Sn 5p": 0.29, "Sb 5s": 0.049, "Sb 5p": 0.39, "Te 5s": 0.022, "Te 5p": 0.57}}, "structure": {"cell": {"a": 3.984, "c": 31.144}, "sites": [["Pd", "2a", 0, 0, 0], ["Pd", "4e", 0, 0, 0.2034], ["Pd", "8g", 0, 0.5, 0.0652], ["Sn", "2b", 0, 0, 0.5], ["Sb", "4e", 0, 0, 0.1199], ["Te", "4e", 0, 0, 0.2899]], "relaxed_in": "r²SCAN", "starting_structure": "a calculated one from the Alexandria database"}, "ground_state": {"method": "r²SCAN", "program": "our DFT code", "energy_above_hull_meV_per_atom": 36, "magnetic_order": "none"}, "notes_on_the_results": {"notes": ["Within 1.5 eV of the Fermi level the density of states, per eV and atom and averaged over about 0.1 eV, is highest (1.06) at the lower end of that range. Within 1.5 eV of the Fermi level it is lowest (0.31) at −0.25 eV."]}, "run_times": {"this_property": ["Our DFT code, r²SCAN single point with density of states (12 atoms, 9×9×9 k-mesh, 17×17×17 k-mesh for the density of states): 1.9 min on 16 vCPUs (Intel Xeon)."]}}